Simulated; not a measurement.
{"step": "Hf(NH3)Cl2* → Hf(NH3)Cl* + Cl*", "face": "HfN(100)", "about": "Part of a network of reactions for the thermal atomic layer deposition of HfN on itself. The slab was cut from the crystal at rev-vdW-DF2's lattice (a = 4.529 Å), and is 6.9 Å thick, with its lowest 50% of atoms held and Hf and N outermost. In rev-vdW-DF2 it had the lowest surface energy of 6 endings with the film's own formula, of 6 low-index faces that aren't polar, each in its smallest cell. In rev-vdW-DF2's tests of this slab with Cl, CO and an adatom, a finer k-mesh than the energies' moved an energy of adsorption by up to 0.02 eV (1.1%), a wider cell (where the site was the same) by 0.01 eV (0.6%), and more held layers by 0.07 eV (3.0%), where the percentages are of those energies' mean size. Its low work function can bring the program's warning of density in the vacuum, but 7.5 Å more vacuum moved the energies of NH₃, NH₂ and Br by at most 0.001 eV (0.1% of their binding). Vibrations are taken on a rigid slab, so by the reduced mass the stretch of a bond to one of its N, other than H's, can be a quarter or more too low.", "method": "Plane-wave PAW DFT in our DFT code. rev-vdW-DF2 made the structures and vibrations, from starts that learned potentials proposed, and r²SCAN+rVV10, optB88-vdW and RPBE are single points on those structures. optB88-vdW is close kin to rev-vdW-DF2, so their agreement shows little, and RPBE has no dispersion, so it binds large fragments too weakly. A star marks what is adsorbed. Each fragment is alone in its cell on a clean face, where a film that grows is crowded and rough. Energies are electronic, with no zero-point energy unless they say so. The slab is Hf40N40, with its lowest 40 atoms held, in a cell of 1.03 nm² by 25 Å, with a dipole correction. Its k-mesh is 2×2 shifted for structures and 3×3 for energies, which are extrapolated from a Gaussian smearing of 0.2 eV. Each energy had a search for lower electronic states. rev-vdW-DF2's also tested for a magnet, and the other methods have spin only where it found one. Wavenumbers are with the slab held still, so by the reduced mass the stretch of a bond to one of its atoms is too low, by up to about half where that atom is much the lighter. Reactants and products are each at their lowest found, and apart, from runs that aren't among those timed here. Atoms count as bonded within 1.22 times the sum of their covalent radii plus 0.1 Å, and hollows of different stacking aren't told apart.", "search": "The learned potential PET-MAD began 18 scans and 40 guesses with the bonds half made, and refined the lowest, which it also tried at 24 other places. Another learned potential climbed from 32 copies of the lowest tops. DFT tried 2 of the lowest paths, and a lower one may exist. Moves between sites and conformers are taken to be faster than the step. One calculator jumped between all these structures, which is the likely cause of any warning on its trajectory's energy.", "known_errors": ["Against 15 barriers of small molecules on Ru, Rh, Ir and NiAl, derived from measurements (three are those of functionals that match molecular beams, one of them RPBE), the mean absolute error was 0.41 eV (46% of the mean size) in rev-vdW-DF2, 0.50 (55%) in r²SCAN+rVV10, 0.35 (39%) in optB88-vdW and 0.16 (18%) in RPBE. On average rev-vdW-DF2 put the 7 from the gas 0.56 eV (77%) too low, the 5 splittings on the surface 0.29 eV (31%) too low and the 3 recombinations 0.28 eV (22%) too high. In rev-vdW-DF2, 29 differences between them of over 0.2 eV (0.87 on average) were 58% off, and 86% had the right sign. So rev-vdW-DF2 missed our pass mark (0.2 eV and 25%, with differences under 50% off and 85% right in sign). RPBE met it. Trends between faces are barely tested. No measured case had a halogen, a precursor or a large ligand, or was on Mo or a silicide.", "In all 26 whole reactions that were checked against tabulated enthalpies (of metal halides, carbonyls and RuO₄), all four methods put the way from the gaseous precursor to the film too far uphill, by a mean 1.6 to 1.9 eV a molecule (47% to 57% of the mean size). Their spread doesn't show this error, and how it's shared among the steps is unknown.", "A random 162 steps were searched again on PET-MAD alone, about three times as hard and from another seed. In rev-vdW-DF2 its top was over 0.1 eV lower (about 14% of a typical barrier) in 24, and that much higher in 11. Only 10 of the lower ones were converged saddles that lead to the products, and those were at most 0.5 eV lower.", "As a test of the program alone, VASP made r²SCAN+rVV10 single points on the same structures for 1099 steps of smaller fragments without spin. Its barriers differed from our DFT code's by a mean 0.004 eV (0.6% of their mean size), and by at most 0.03."], "outcome": "The top is a saddle that was converged on DFT's forces, with a negative curvature along its mode. DFT relaxations from its two sides gave the structures before and after it. Those could stop at 0.05 eV/Å, so either may be a shelf and no true minimum.", "top_above_the_reactants_eV": {"rev-vdW-DF2": 0.93, "r²SCAN+rVV10": 0.95, "optB88-vdW": 0.9, "RPBE": 0.9, "range": "0.05 eV, 5% of their mean size (0.05 eV without RPBE)"}, "reaction_energy_eV": {"rev-vdW-DF2": 0.88, "r²SCAN+rVV10": 0.73, "optB88-vdW": 0.83, "RPBE": 0.61, "range": "0.27 eV, 35% of their mean size (0.15 eV without RPBE)", "signs": "agree"}, "rates": {"about": "By transition-state theory, at kT/h over the highest in free energy of the top and the two sides, with no tunnelling, diffusion or count of equivalent paths. Where two fragments meet, a constant is per site, and is to be multiplied by both coverages. The adsorbate's atoms vibrate harmonically on a rigid slab, with imaginary modes and those under 50 cm⁻¹ raised to that, which understates the entropy of what is loosely bound.", "°C": [200, 300, 400], "forward": {"rev-vdW-DF2_zero_point_change_to_the_top_eV": -0.02, "rev-vdW-DF2_prefactor_over_the_top_at_300_°C_per_s": "2.2e+12", "log10_rate_constant_per_s": {"rev-vdW-DF2": [2.6, 4.3, 5.5], "r²SCAN+rVV10": [2.4, 4.1, 5.4], "optB88-vdW": [2.9, 4.6, 5.8], "RPBE": [3.0, 4.6, 5.8], "range": [0.6, 0.5, 0.4], "range_without_RPBE": [0.5, 0.5, 0.4]}}, "backward": {"rev-vdW-DF2_zero_point_change_to_the_top_eV": 0.01, "rev-vdW-DF2_prefactor_over_the_top_at_300_°C_per_s": "3.7e+11", "log10_rate_constant_per_s": {"rev-vdW-DF2": [11.0, 11.1, 11.2], "r²SCAN+rVV10": [9.1, 9.5, 9.8], "optB88-vdW": [10.7, 10.9, 10.9], "RPBE": [8.4, 9.0, 9.4], "range": [2.6, 2.1, 1.8], "range_without_RPBE": [1.9, 1.6, 1.4]}}}, "in_rev-vdW-DF2": {"apart": {"Hf(NH3)Cl2*": "Hf to 4 Hf and 1 N; Cl to 1 Hf (×2)", "Hf(NH3)Cl*": "Hf to 4 Hf and 1 N; Cl to 1 Hf", "Cl*": "Cl to 1 Hf"}, "along_the_path": {"before": {"eV_against_the_top_on_the_structures_mesh": -0.89, "parting_Hf1–Cl3_Å": 2.5, "bonded": "Hf to 4 Hf and 1 N; Cl to 1 Hf (×2)"}, "top": {"eV_against_the_top_on_the_structures_mesh": 0.0, "parting_Hf1–Cl3_Å": 3.6, "bonded": "Hf to 4 Hf and 1 N; Cl to 1 Hf; Cl to 2 Hf"}, "after": {"eV_against_the_top_on_the_structures_mesh": -0.29, "parting_Hf1–Cl3_Å": 4.83, "bonded": "Hf to 4 Hf and 1 N; Cl to 1 Hf (×2)"}}, "at_the_top": {"bonds_to_the_slab_Å": {"Hf1–N(s)": [2.13], "Hf1–Hf(s)": [3.07, 3.1, 3.15, 3.15], "Cl2–Hf(s)": [2.67], "Cl3–Hf(s)": [2.83, 2.87]}, "own_bonds_Å": {"Hf1–Cl2": 2.46, "Hf1–N4": 2.34, "N4–H5": 1.03, "N4–H6": 1.03, "N4–H7": 1.03}, "bader_charge_e": -0.53, "bader_charges_e": {"Hf1": 0.96, "Cl2": -0.73, "Cl3": -0.78, "N4": -1.14, "H5": 0.37, "H6": 0.37, "H7": 0.42}, "work_function_eV": {"clean": 2.87, "with_it": 2.46}, "d_band_centre_of_the_bonded_atoms_when_clean_eV": 1.44, "largest_move_of_a_slab_atom_Å": 0.16, "wavenumbers_cm-1": "62i 41 67 75 94 102 119 143 148 161 191 267 322 475 563 1178 1567 1592 3211 3364 3423", "structure_Å": "Hf1 0.00 0.00 2.08; Cl2 -2.12 1.14 2.61; Cl3 2.61 -2.46 2.36; N4 0.75 -0.62 4.22; H5 0.02 -1.03 4.81; H6 1.20 0.14 4.75; H7 1.46 -1.35 4.04; Hf(s) 1.07 2.10 -0.01; Hf(s) 2.08 -0.99 0.00; Hf(s) -2.04 1.11 -0.05; Hf(s) -1.01 -1.99 -0.03; N(s) 0.01 0.07 -0.05; Hf(s) 3.05 -3.94 -0.06"}}, "notes_on_the_results": {"doubts": ["The minimum just after the top lies 0.22 eV below the products apart, so the way back from there is that much higher."]}, "run_times": ["a search for a fragment's poses with the learned potential PET-MAD (87 atoms): 412 s on 16 vCPUs (AMD EPYC).", "a search for a step's saddles with the learned potential PET-MAD (87 atoms): 350 s on 16 vCPUs (AMD EPYC).", "rev-vdW-DF2 search for a saddle and its ends in our DFT code, with the learned potential PET-MAD choosing the steps (87 atoms): 835 s on 16 vCPUs (AMD EPYC).", "rev-vdW-DF2 relaxation of a slab in our DFT code (80 atoms): 41 s on 16 vCPUs (AMD EPYC).", "rev-vdW-DF2 single point on a slab in our DFT code, with a search for lower electronic states, 3 runs (80 to 87 atoms): 50 to 1,357 s each on 16 vCPUs (AMD EPYC, Intel Xeon).", "r²SCAN+rVV10 single point on a slab in our DFT code, with a search for lower electronic states, 2 runs (80 to 87 atoms): 185 to 391 s each on 16 vCPUs (AMD EPYC, Intel Xeon).", "optB88-vdW single point on a slab in our DFT code, with a search for lower electronic states, 2 runs (80 to 87 atoms): 68 to 279 s each on 16 vCPUs (AMD EPYC, Intel Xeon).", "RPBE single point on a slab in our DFT code, with a search for lower electronic states, 2 runs (80 to 87 atoms): 60 to 111 s each on 16 vCPUs (AMD EPYC, Intel Xeon).", "searches for saddles and their ends with a learned potential, and not DFT (87 atoms): 44 s on one shared H100.", "rev-vdW-DF2 force constants of an adsorbate by finite differences in our DFT code, 2 runs (87 atoms): 438 to 685 s each on 16 vCPUs (AMD EPYC, Intel Xeon)."]}